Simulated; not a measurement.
{"formula": "Na3Pb2NbS6", "space_group": "C2/m", "property": "refractive index and optical absorption", "method": {"name": "r²SCAN by independent particles, moved to HSE06's gap, without excitons, local fields, phonons or spin–orbit coupling", "program": "dft", "known_error": "In our tests on 54 crystals with direct gaps over 1.2 eV, it missed the refractive index measured below the gap by 3% on average, while Abbe numbers were about a quarter too high, and absorption near the edge was often only half the measured."}, "notes": ["If p, d or f levels of Pb form a band edge, spin–orbit coupling mixes them, which can brighten a weak or forbidden transition, though not one that parity forbids, and can shrink the spread between polarisations.", "The onsets share the error of HSE06's gap. In our tests on 150 semiconductors to which it gave 1 to 4 eV, HSE06 missed the measured gap by 0.3 eV on average, and was up to about 1 eV too narrow in ionic ones.", "Coordinates of k are in the reciprocal axes of the conventional cell."], "caution": "Some of these results are doubtful; see the notes after them.", "values": {"refractive_index_at_long_wavelengths": 3.24, "electronic_permittivity": 10.7, "refractive_index_at_589_nm": 2.16, "refractive_index_at_589_nm_by_polarisation": {"along a": 1.88, "along b": 1.65, "perpendicular to the ab plane": 2.94}, "birefringence_at_long_wavelengths": 1.013, "birefringence_at_589_nm": 1.281, "abbe_number": null, "onset_of_direct_absorption_at_1_per_μm_eV": 1.25, "onset_above_band_gap_eV": 0.11, "onset_of_direct_absorption_at_10_per_μm_eV": 1.37, "direct_absorption_at_589_nm_per_μm": 27, "efficiency_of_an_ideal_solar_cell_0.5_μm_thick_by_direct_absorption_percent": 29.9}, "structure": {"cell": {"a": 7.012, "b": 12.143, "c": 6.876, "beta": 110.35}, "sites": [["Na", "2a", 0, 0, 0], ["Na", "4g", 0, 0.3295, 0], ["Pb", "4h", 0, 0.1661, 0.5], ["Nb", "2d", 0, 0.5, 0.5], ["S", "4i", 0.2862, 0, 0.7221], ["S", "8j", 0.2218, 0.3542, 0.7277]], "relaxed_in": "r²SCAN", "starting_structure": "a calculated one from the Alexandria database"}, "ground_state": {"method": "r²SCAN", "program": "dft", "energy_above_hull_meV_per_atom": 18, "magnetic_order": "none"}, "notes_on_the_results": {"notes": ["Every transition is moved up by 0.35 eV, which makes the least direct gap 1.18 eV, as in HSE06. The band gap in HSE06 is 1.14 eV, and without phonons nothing is absorbed between the two.", "The transition across r²SCAN's least direct gap, at the zone-boundary point k = (0, 1, 0), is weak: its Kane energy 2|p|²/m is 0.47 eV, as a mean over polarisations. The first transition at that point whose mean Kane energy is 1 eV or more lies 0.23 eV higher.", "Some polarisation reaches 1 per μm at 1.21 eV, and at 2.25 eV all of them do, a spread of 1.04 eV. The first polarisation lies along b and the last perpendicular to the ab plane, 90° apart.", "Up to 8 eV, the mean ε₂, smoothed by 0.1 eV, has peaks of 16 at 1.6 eV, 4.9 at 2.8 eV and 11 at 4.9 eV.", "Light of 589 nm lies above the direct gap, so the index there is the real part of a complex one, which we haven't tested and which can change fast with the wavelength. The mean index doesn't rise from 656 nm to 486, where it is 2.56 and 2.49, so it has no Abbe number.", "The mean indices, the absorption, its onsets and the efficiency are from n and k averaged over the three principal polarisations, whose permittivities are the eigenvalues of the complex tensor. The electronic permittivity is the mean of those eigenvalues in the static limit, and so needn't be the mean index squared. At 589 nm the three polarisations have indices of 1.65, 1.88 and 2.94, and coefficients 4πk/λ of 38, 43 and 0.89 per μm. The onsets that are given for single polarisations are for linear ones, which needn't be these. Where the polarisations differ much, a real film or powder can be far from their mean, depending on its grains' size and orientation. Strong transitions at lower photon energies push at least one polarisation's ε₁ near or below zero there. Local fields and those transitions' lifetimes would move and weaken that resonance, so the values at this wavelength are only rough.", "Sunlight (AM1.5G) offers 42.8 mA/cm² above the band gap of 1.14 eV, of which a film 500 nm thick on a mirror, with no reflection at its front, absorbs 38.3. With only the radiative loss of a perfect absorber with that gap, a film's efficiency would be 29.9%.", "Spin–orbit coupling, which is left out, narrows the least direct gap by 0.06 eV, and may move the onsets by as much.", "The remaining notes are on the crystal's structure and ground state.", "Spin–orbit coupling narrows the gap in r²SCAN little, if at all. In our tests on such compounds of Pb, Bi or Po, that gap was typically 20 to 30% narrower than HSE06's, which may itself be too wide."]}, "run_times": {"this_property": ["HSE06 single point, 2 runs (12 atoms, 4×4×4 k-mesh): 20 to 26 s each on 16 vCPUs (Intel Xeon).", "r²SCAN single point with independent-particle optics (12 atoms, 5×5×5 k-mesh, 109 bands, k·p interpolation between the k-points): 1.9 min on 4 vCPUs (Intel Xeon).", "r²SCAN single point with independent-particle optics (12 atoms, 5×5×5 k-mesh, 1 k-point for the optics, 23 empty bands): 42 s on 4 vCPUs (Intel Xeon).", "Together these used 23 vCPU-minutes."]}}